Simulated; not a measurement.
{"formula": "V3W3Al2", "space_group": "R32", "property": "magnetic moments under pressure", "method": {"name": "r²SCAN, from cells of slightly less and more volume with the shape and atoms relaxed, at 0 K", "program": "dft", "known_error": "In our tests of r²SCAN on three strongly magnetic metals, the net moment's fall with pressure was within 12% of the measured one in two of them, but three times too small in YFe₂, and in 29 crystals whose d ln m/d ln V was 1 or more, another meta-GGA found no magnetic order in half, and typically differed by a factor of two in the rest."}, "notes": ["The values leave out spin–orbit coupling."], "caution": "The crystal's structure or ground state is in some doubt; see the notes after the results.", "values": {"log_moment_slope_with_log_volume": 4.45, "hydrostatic_bulk_modulus_GPa": 216}, "structure": {"cell": {"a": 6.92, "c": 8.375}, "sites": [["V", "9d", 0.7402, 0, 0], ["W", "9e", 0.2484, 0, 0.5], ["Al", "6c", 0, 0, 0.2426]], "relaxed_in": "r²SCAN", "starting_structure": "a calculated one from the Open Quantum Materials Database"}, "ground_state": {"method": "r²SCAN", "program": "dft", "energy_above_hull_meV_per_atom": 27, "magnetic_order": "ferromagnetic"}, "notes_on_the_results": {"notes": ["With 2% less and more volume (steps of 0.02 in ln V), and the shape and atoms relaxed, in the same magnetic order, the pressure changes by +4.51 and −4.14 GPa, which is a bulk modulus of 216 GPa. Each 1% of volume changes a by 0.35% and c by 0.30%.", "The integral of the spin density's size, which is 0.14 μB per atom, changes by −7.75% when squeezed and by +10.04% when stretched, so d ln m/d ln V is 4.45. The net moment changes by −0.031 and +0.040 μB per formula unit.", "The remaining notes are on the crystal's structure and ground state.", "DFT often gives a metal weak moments that the real one lacks, so this one's may not be real."]}, "run_times": {"this_property": ["r²SCAN relaxation in a fixed cell, 5 runs (8 atoms, 686 k-points, spin-polarised): from 22 s (2 steps) to 36 s (4 steps) on 16 vCPUs (AMD EPYC), summing to 2.6 min."]}}